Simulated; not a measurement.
{"formula": "Cs2KMn2Cl7", "space_group": "I4/mmm", "property": "magnetic ground state among collinear orders", "method": {"name": "r²SCAN+U+rVV10 (U = 1.7 eV on Mn)", "program": "dft", "known_error": "On oxides and halides with a U in our tests, it told rightly whether a magnet has a net moment or is an antiferromagnet in 158 of 184, missed measured ordered moments by 0.3 μB on average, and gave an order to 10 of 11 that really have none. Its competing phases and elements may have used any of our builds. Put on one zero, their energies agreed within 0.13 meV per atom in nine of ten, but about one magnetic run in fifty ended in another state."}, "notes": ["The moments are spins alone, and a site's is that within a sphere whose radius is about 0.4 of its atom's shortest bond.", "In our tests on five chlorides and bromides, the gap in r²SCAN with a U was up to 1.5 eV too narrow."], "caution": "Some of these results are doubtful; see the notes after them.", "structure": {"cell": {"a": 5.065, "c": 26.668}, "sites": [["Cs", "4e", 0, 0, 0.1814], ["K", "2a", 0, 0, 0], ["Mn", "4e", 0, 0, 0.4052], ["Cl", "2b", 0, 0, 0.5], ["Cl", "4e", 0, 0, 0.3113], ["Cl", "8g", 0, 0.5, 0.0899]], "relaxed_in": "r²SCAN+U+rVV10 (U = 1.7 eV on Mn)", "starting_structure": "a calculated one from the Alexandria database"}, "values": {"magnetic_order": "antiferromagnetic", "kind_of_order_is_decided_in_this_method": true, "net_moment_μB_per_formula_unit": 0.0, "site_moments_μB": {"Mn": [4.45, -4.45]}, "list_of_orders": [{"order": "the ground state's order (spins opposed in all of the Mn–Mn pairs at 5.06 Å and half at 9.02 Å)", "energy_meV_per_magnetic_atom": -35}, {"order": "spins opposed in 4/5 of the Mn–Mn pairs at 5.06 Å and half at 9.02 Å", "energy_meV_per_magnetic_atom": -30}, {"order": "spins opposed in 3/5 of the Mn–Mn pairs at 5.06 Å and half at 9.02 Å", "energy_meV_per_magnetic_atom": -23}, {"order": "spins opposed in 2/5 of the Mn–Mn pairs at 5.06 Å and half at 9.02 Å", "energy_meV_per_magnetic_atom": -16.5}, {"order": "parallel spins", "energy_meV_per_magnetic_atom": 0}]}, "ground_state": {"method": "r²SCAN+U+rVV10", "program": "dft", "energy_above_hull_meV_per_atom": 24}, "notes_on_the_results": {"notes": ["By their coarse meshes of k-points, the list's energies can be several meV off.", "Spins are opposed in all of the Mn–Mn pairs at 5.06 Å and in none at 7.16 Å. The pairs that Cl bridges at over 140° are Mn–Cl–Mn at 5.06 Å (174 to 180°), all opposed.", "This is the lowest state found from eight collinear starts. The list's distances and energies, per Mn, are from rougher runs with fewer k-points, on the structure relaxed from parallel spins. With the full k-points, and relaxed only where that promised a gain, this state lies 35 meV per Mn below parallel spins. Relaxing this order promised next to no gain, so its structure is the one to which the parallel start relaxed. The list leaves out further states, from −8.6 up."]}}